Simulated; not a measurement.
{"film": "amorphous CaMgSi₂O₆", "guest": "Rh", "method": "Plane-wave PAW DFT in our DFT code, at Γ, in fixed periodic cells with one added atom of the guest. Many starts were proposed by a learned potential, and r²SCAN found every structure here, with a cutoff of 330 eV, coarse grids and a held total spin. Energies are single points at those structures, with a free spin and the program's search for lower electronic states, in r²SCAN, r²SCAN+rVV10 and PBEsol at 570 eV, and in HSE06 and DD-PBE0 at 510 eV. (The cutoffs are smooth, and the program's warnings quote their upper ends, 10% higher.) Another method may prefer another site, spin or path than r²SCAN's. DD-PBE0 is PBE0 with 1/ε∞ of exact exchange, here 0.38. A full shell with a wide gap was tested for a magnetic state only in r²SCAN. There is no spin–orbit coupling, and no thermal or zero-point term. A cell's highest filled and lowest empty Kohn–Sham levels are given where they lie at the guest, shifted for its images, which can put them outside the gap.", "cells": "The film is modelled by 6 periodic cells, with no surface, which were chosen from 8 for a low energy, a wide gap and few dangling bonds. First the learned potential PET-MAD-S 1.6 quenched them from the melt at a median rate of about 70 K/ps, with springs to keep hot anions from pairing. r²SCAN, in an earlier build of our DFT code, then aged each by keeping whichever of over 100 local disturbances lowered it, and r²SCAN+rVV10 relaxed it to zero stress. This record uses 2 of them.", "check_against_measurements": "We found no measured energy of solution or charge level to check these against. Ten ions' bonds in silica, two silicate glasses and As₂Se₃ were a mean of 3.7% from those in X-ray absorption, and mostly too long, which missed our mark of 3%. The measured ions have compensating charges nearby, which these lack, and six are in a glass of another composition.", "known_errors": "Cells scatter by a median 0.14 eV, and in 10 trials another seed's first search moved the stablest energy by a mean of 0.15 eV (each about 6% of a typical one), and at worst by 0.65 eV. In cells four times as large, 9 energies at charge +1 moved by a mean of 0.02 eV (about 1%), 16 at +2 by 0.10 eV (2%), and 10 at higher charges by 0.25 eV (5%), and at worst by 0.53 eV. About a tenth of charged sites have a potential that is centred away from the guest, and can be further off. VASP's r²SCAN, at the same structures, differed from 21 energies of solution by a mean of 0.04 eV (1.5%). A search twice as hard found a site over 0.1 eV lower for 16 of 81 charges, and ended that much higher for 3. Real films have rarer and deeper sites, and other defects, than a few small cells do, and their density may differ.", "film_alone": {"atoms_in_a_cell": {"Ca": 11, "Mg": 11, "O": 66, "Si": 22}, "density_g_per_cm3": 2.88, "r²SCAN_permittivity_at_Γ_as_a_median_of_three_cells": {"static": 7.91, "optical": 2.63}, "gap_at_Γ_eV": {"r²SCAN": 4.8, "r²SCAN+rVV10": 4.7, "PBEsol": 4.13, "HSE06": 5.9, "DD-PBE0": 7.95}}, "definitions": "An energy of solution is that of moving one atom from its own crystal (fcc Rh, relaxed in each semilocal method on a dense mesh), or from the vacuum, to the lowest site found in a cell. Any electrons go to or from the middle of that method's gap. A real contact sets another Fermi level, and each eV higher adds the charge × 1 eV, so a negative energy needn't mean that the metal dissolves. A charge is the whole cell's, and needn't be the guest's oxidation state. Its images are corrected by Kumagai and Oba's scheme. Charges from −1 to +3 were tried. A learned potential relaxed over 100 starts in a cell, in its voids and its bonds, and at each charge r²SCAN relaxed the lowest few and some others. In cell 1 r²SCAN also started from low sites found there for Ru, Ni and Mo. In cell 2 r²SCAN also started from low sites found there for Mo and Ru. The guest replaces no atom, so a slow reaction with the film could end lower. A charge has values only if r²SCAN leaves no loose electron, hole or spin in the film in at least half of the cells, though the film's own bonds may take up or give a pair of electrons. A level under 0 or over the gap lies in a band. Two of the film's atoms count as bonded up to 0.33 Å over their covalent radii's sum, unless both are Si, Ge, B or P and they share two or more N, O or C neighbours. A bond is listed as broken or made only if their distance also changes by over 0.5 Å, and a metal's contacts with metals, Si or Ge aren't listed.", "stablest_charge_at_mid-gap": {"r²SCAN": "+1", "r²SCAN+rVV10": "+1", "PBEsol": "+1", "HSE06": "+2", "DD-PBE0": "+2"}, "its_mean_energy_of_solution_eV": {"from_its_crystal": {"r²SCAN": 2.18, "r²SCAN+rVV10": 2.1, "PBEsol": 2.42}, "from_the_free_atom": {"r²SCAN": -3.22, "r²SCAN+rVV10": -3.68, "PBEsol": -4.25, "HSE06": -2.94, "DD-PBE0": -3.28}}, "references'_moments_μB": {"the_free_atom": 3.0}, "mean_charge_levels_over_the_valence_edge_eV": {"r²SCAN": {"+3/+2": 1.23, "+2/+1": 2.13, "+1/0": 2.93, "0/−1": 3.0}, "r²SCAN+rVV10": {"+3/+2": 1.25, "+2/+1": 2.12, "+1/0": 2.93, "0/−1": 2.99}, "PBEsol": {"+3/+2": 1.27, "+2/+1": 1.63, "+1/−1": 2.59}, "HSE06": {"+3/+2": 1.9, "+2/+1": 2.98, "+1/0": 3.87, "0/−1": 3.9}, "DD-PBE0": {"+3/+2": 2.91, "+2/+1": 4.34, "+1/0": 5.12, "0/−1": 5.28}}, "methods_agree_on": {"the_stablest_charge": false, "the_sign_from_its_crystal": true, "the_sign_from_the_free_atom": true}, "by_charge": {"−1": {"mean_from_its_crystal_eV": {"r²SCAN": 3.3, "r²SCAN+rVV10": 3.32, "PBEsol": 3.47}, "mean_from_the_free_atom_eV": {"r²SCAN": -2.1, "r²SCAN+rVV10": -2.47, "PBEsol": -3.2, "HSE06": -1.05, "DD-PBE0": -0.47}, "r²SCAN_lowest_sites": {"cell 1": {"from_its_crystal_eV": 3.6, "charge_correction_in_that_eV": 0.2, "film's_bonds_changed": {"broken": {"Ca–O": 20, "Mg–O": 12, "Si–O": 4}, "made": {"Ca–O": 19, "Mg–O": 14, "Si–O": 3}}, "neighbours_Å": "O 2.00, O 2.15, Si 2.20, O 2.46, Ca 2.71", "guest's_Bader_charge_e": -0.53, "cell's_moment_μB": 0, "highest_filled_level": {"over_the_film's_valence_edge_eV": 3.07, "share_on_the_guest": 0.74}, "atoms_within_3.6_Å_of_the_guest_xyz": "O -0.65 -1.73 -0.78; O 1.43 1.36 0.86; Si -1.98 0.74 -0.59; O 2.23 -0.80 -0.65; Si 2.59 0.66 -0.09; Ca 0.61 -0.77 -2.53; Mg -2.29 -1.94 0.30; O -1.81 1.41 -2.17; O 1.55 -2.23 1.60; O -2.62 -0.48 1.71; O -3.14 -0.43 -0.85; Ca 0.48 3.31 0.08; Ca 0.96 -3.22 -0.63; O -0.68 0.90 3.24; Mg 0.56 -1.38 3.14; O -2.90 1.96 0.14; O 2.89 1.61 -1.43"}, "cell 2": {"from_its_crystal_eV": 3.01, "charge_correction_in_that_eV": 0.24, "film's_bonds_changed": {"broken": {"Mg–O": 1, "Si–O": 2}, "made": {"Mg–O": 1}}, "neighbours_Å": "O 2.04, Si 2.15, O 2.18, Mg 2.67, Ca 3.73", "guest's_Bader_charge_e": -0.68, "cell's_moment_μB": 0, "highest_filled_level": {"over_the_film's_valence_edge_eV": 2.8, "share_on_the_guest": 0.83}, "atoms_within_3.6_Å_of_the_guest_xyz": "O 0.35 -1.24 1.58; Si 0.35 1.76 1.18; O -0.02 1.77 -1.26; Mg -2.24 -0.40 1.40; O -0.11 -2.60 -0.69; Si 1.93 -1.37 1.89; O 1.60 2.65 0.75; O -1.01 2.80 1.19; O 0.59 1.48 2.82; Si -1.35 2.14 -2.03; Mg -0.50 -3.04 1.28; O -2.59 1.92 -0.93; Mg 1.93 -2.62 -0.83; O -3.23 -0.93 -0.37; O 2.99 -0.15 1.62; O 2.51 -1.24 -1.98; Mg 1.61 2.85 -1.25; O 3.04 1.34 -1.36; Si -2.52 2.48 0.64"}}}, "0": {"mean_from_its_crystal_eV": {"r²SCAN": 2.71, "r²SCAN+rVV10": 2.69, "PBEsol": 3.09}, "mean_from_the_free_atom_eV": {"r²SCAN": -2.7, "r²SCAN+rVV10": -3.1, "PBEsol": -3.58, "HSE06": -2.0, "DD-PBE0": -1.78}, "r²SCAN_lowest_sites": {"cell 1": {"from_its_crystal_eV": 2.83, "film's_bonds_changed": {"broken": {"Ca–O": 21, "Mg–O": 13, "Si–O": 3}, "made": {"Ca–O": 16, "Mg–O": 15, "Si–O": 3}}, "neighbours_Å": "O 2.02, O 2.10, O 2.23, Mg 2.69, Mg 2.77, Ca 2.98", "guest's_Bader_charge_e": -0.16, "cell's_moment_μB": 1.0, "guest's_Hirshfeld_moment_μB": 0.74, "highest_filled_level": {"over_the_film's_valence_edge_eV": 2.48, "share_on_the_guest": 0.79}, "lowest_empty_level": {"over_the_film's_valence_edge_eV": 4.18, "share_on_the_guest": 0.59}, "atoms_within_3.6_Å_of_the_guest_xyz": "O -0.82 1.49 -1.09; O 1.33 -1.35 0.91; O 1.86 0.33 -1.19; Mg 0.38 -0.44 2.62; Mg -2.60 -0.94 -0.13; Ca 0.78 -2.54 -1.34; O 1.44 2.64 0.28; Ca 0.35 0.51 -2.98; Si 2.40 1.77 -0.66; O -2.84 0.65 1.04; O -0.77 2.04 2.33; Si -2.02 1.01 2.35; Si -2.35 1.78 -1.42; Si 1.07 -2.88 1.42; O -1.52 -0.36 3.09; Ca 3.42 -0.79 0.20; O -0.14 -3.52 0.58"}, "cell 2": {"from_its_crystal_eV": 2.59, "film's_bonds_changed": {"broken": {"Ca–O": 1, "Mg–O": 1, "Si–O": 2}, "made": {"Ca–O": 2, "Mg–O": 1}}, "neighbours_Å": "O 2.06, Si 2.23, O 2.23, O 2.45", "guest's_Bader_charge_e": 0.0, "cell's_moment_μB": 1.0, "guest's_Hirshfeld_moment_μB": 0.85, "highest_filled_level": {"over_the_film's_valence_edge_eV": 1.56, "share_on_the_guest": 0.62}, "lowest_empty_level": {"over_the_film's_valence_edge_eV": 3.67, "share_on_the_guest": 0.72}, "atoms_within_3.6_Å_of_the_guest_xyz": "O -1.51 0.78 1.17; Si 1.09 -0.82 1.76; O 1.63 -0.74 -1.33; O -0.85 -2.28 -0.26; O -0.91 2.40 -1.03; Si -0.78 2.17 1.58; Si 1.86 0.63 -2.18; Mg 1.39 -2.51 -0.60; O 2.17 1.80 -1.00; O 0.57 2.81 1.07; O 1.59 -2.31 1.34; O 0.48 0.98 -2.94; O 2.36 0.16 2.06; O 0.15 -1.12 3.13; Mg -1.31 -2.68 1.66; Mg 0.74 3.31 -0.90"}}}, "+1": {"mean_from_its_crystal_eV": {"r²SCAN": 2.18, "r²SCAN+rVV10": 2.1, "PBEsol": 2.42}, "mean_from_the_free_atom_eV": {"r²SCAN": -3.22, "r²SCAN+rVV10": -3.68, "PBEsol": -4.25, "HSE06": -2.92, "DD-PBE0": -2.92}, "r²SCAN_lowest_sites": {"cell 1": {"from_its_crystal_eV": 1.84, "charge_correction_in_that_eV": 0.14, "film's_bonds_changed": {"broken": {"Ca–O": 23, "Mg–O": 15, "Si–O": 3}, "made": {"Ca–O": 19, "Mg–O": 15, "Si–O": 3}}, "neighbours_Å": "O 2.00, O 2.05, O 2.12, O 2.14, Ca 2.95", "guest's_Bader_charge_e": 0.4, "cell's_moment_μB": 0, "highest_filled_level": {"over_the_film's_valence_edge_eV": 1.85, "share_on_the_guest": 0.79}, "atoms_within_3.6_Å_of_the_guest_xyz": "O -0.70 1.42 -1.23; O 1.73 0.04 -1.09; O -1.96 0.18 0.81; O 1.32 -1.27 1.10; Si 2.48 1.40 -0.58; Ca 0.98 -2.45 -1.33; O 1.64 2.43 0.34; Mg 0.47 -0.63 2.85; Mg -2.82 -1.21 -0.18; Si -1.90 0.68 2.34; Ca 0.48 0.42 -3.05; Si -2.27 1.67 -1.38; O -0.87 1.90 2.52; Si 1.13 -2.87 1.45; O 0.01 -3.50 0.50; Mg 1.29 2.33 2.36; O -3.26 0.38 -1.44; O -1.43 -0.58 3.24"}, "cell 2": {"from_its_crystal_eV": 2.53, "charge_correction_in_that_eV": 0.06, "film's_bonds_changed": {"broken": {"Ca–O": 1, "Mg–O": 5, "Si–O": 2}, "made": {"Ca–O": 1, "Mg–O": 5, "Si–O": 1}}, "neighbours_Å": "O 2.06, O 2.12, O 2.14, O 2.27, Ca 2.80", "guest's_Bader_charge_e": 0.51, "cell's_moment_μB": 0, "highest_filled_level": {"over_the_film's_valence_edge_eV": 2.21, "share_on_the_guest": 0.83}, "atoms_within_3.6_Å_of_the_guest_xyz": "O -0.20 2.01 -0.36; O -0.75 0.31 1.96; O 1.11 0.23 -1.81; O -0.07 -2.22 0.44; Ca -0.78 -0.67 -2.61; Si 2.64 0.10 -1.24; Si -0.09 1.73 2.43; Si -1.64 2.44 -0.90; O 2.86 1.43 -0.19; O 1.24 2.38 1.88; Mg 1.42 2.96 -0.04; Si -0.84 -3.11 -0.68; O -1.90 1.53 -2.24; O 3.03 -1.30 -0.62; O -2.78 2.04 0.24; O -3.40 -0.62 0.68"}}}, "+2": {"mean_from_its_crystal_eV": {"r²SCAN": 2.45, "r²SCAN+rVV10": 2.34, "PBEsol": 2.86}, "mean_from_the_free_atom_eV": {"r²SCAN": -2.95, "r²SCAN+rVV10": -3.45, "PBEsol": -3.82, "HSE06": -2.94, "DD-PBE0": -3.28}, "r²SCAN_lowest_sites": {"cell 1": {"from_its_crystal_eV": 2.31, "charge_correction_in_that_eV": 0.66, "film's_bonds_changed": {"broken": {"Ca–O": 22, "Mg–O": 16, "Si–O": 3}, "made": {"Ca–O": 18, "Mg–O": 17, "Si–O": 3}}, "neighbours_Å": "O 2.00, O 2.05, O 2.06, O 2.11, O 2.43", "guest's_Bader_charge_e": 0.96, "cell's_moment_μB": 1.0, "guest's_Hirshfeld_moment_μB": 0.8, "highest_filled_level": {"over_the_film's_valence_edge_eV": 0.68, "share_on_the_guest": 0.71}, "lowest_empty_level": {"over_the_film's_valence_edge_eV": 2.15, "share_on_the_guest": 0.72}, "atoms_within_3.6_Å_of_the_guest_xyz": "O -0.80 1.26 -1.33; O 1.65 -0.15 -1.21; O -1.89 -0.01 0.82; O 1.25 -1.15 1.26; O 1.34 2.00 0.33; Si 2.40 1.19 -0.62; Si -1.96 0.55 2.35; Ca 1.07 -2.57 -1.55; Si -2.37 1.61 -1.41; O -0.90 1.75 2.53; Ca 0.41 0.36 -3.17; Mg 0.39 -0.79 3.09; Mg -2.99 -1.27 -0.16; Si 1.00 -2.78 1.35; O -0.07 -3.27 0.28; Mg 1.23 2.14 2.36"}, "cell 2": {"from_its_crystal_eV": 2.6, "charge_correction_in_that_eV": 0.27, "film's_bonds_changed": {"broken": {"Ca–O": 14, "Mg–O": 8, "Si–O": 4}, "made": {"Ca–O": 15, "Mg–O": 12, "Si–O": 3}}, "neighbours_Å": "O 2.08, O 2.12, O 2.17, O 2.19, O 2.46", "guest's_Bader_charge_e": 1.03, "cell's_moment_μB": 1.0, "guest's_Hirshfeld_moment_μB": 0.87, "highest_filled_level": {"over_the_film's_valence_edge_eV": 1.05, "share_on_the_guest": 0.76}, "lowest_empty_level": {"over_the_film's_valence_edge_eV": 3.18, "share_on_the_guest": 0.78}, "atoms_within_3.6_Å_of_the_guest_xyz": "O 1.88 -0.73 -0.47; O -0.82 -1.54 1.22; O 0.71 1.62 -1.25; O -1.98 0.61 0.72; O -1.55 -0.55 -1.83; O 1.71 1.76 1.17; Si -2.34 -0.92 1.16; Si 1.86 2.30 -0.31; Mg -0.98 2.61 -1.31; Mg -1.61 2.09 1.89; Si 2.38 -0.98 -1.99; O -0.72 3.25 0.51; Si -2.44 -1.95 -1.54; Ca 0.06 -3.50 0.47; O 1.56 -0.21 -3.17; O -0.15 1.67 3.13; O -3.16 -1.62 -0.09; O 2.18 -1.76 2.22; Ca 3.38 0.29 1.19"}}}, "+3": {"mean_from_its_crystal_eV": {"r²SCAN": 3.63, "r²SCAN+rVV10": 3.44, "PBEsol": 3.65}, "mean_from_the_free_atom_eV": {"r²SCAN": -1.78, "r²SCAN+rVV10": -2.35, "PBEsol": -3.02, "HSE06": -1.89, "DD-PBE0": -2.22}, "r²SCAN_lowest_sites": {"cell 1": {"from_its_crystal_eV": 3.49, "charge_correction_in_that_eV": 1.38, "film's_bonds_changed": {"broken": {"Ca–O": 8, "Mg–O": 2}, "made": {"Ca–O": 5, "Mg–O": 1}}, "neighbours_Å": "O 2.03, O 2.05, O 2.08, O 2.08, O 2.17, O 2.17", "guest's_Bader_charge_e": 1.38, "cell's_moment_μB": 0, "highest_filled_level": {"over_the_film's_valence_edge_eV": -0.16, "share_on_the_guest": 0.59}, "lowest_empty_level": {"over_the_film's_valence_edge_eV": 2.22, "share_on_the_guest": 0.59}, "atoms_within_3.6_Å_of_the_guest_xyz": "O -0.80 -1.79 0.52; O 0.39 0.29 1.99; O 1.96 -0.64 0.22; O 0.61 1.98 -0.23; O -2.01 0.57 0.59; O -0.26 -0.29 -2.13; Si 1.97 -0.25 1.85; Mg -1.46 -0.74 2.30; Ca -1.04 2.28 1.80; Si -1.72 -0.94 -2.63; Si -3.31 0.57 -0.44; Ca 0.78 1.97 -2.66; O -2.91 -0.29 -1.75; Si -0.52 -3.38 0.66; Ca 1.65 -1.73 -2.56"}, "cell 2": {"from_its_crystal_eV": 3.77, "charge_correction_in_that_eV": 1.04, "film's_bonds_changed": {"broken": {"Ca–O": 12, "Mg–O": 7, "Si–O": 4}, "made": {"Ca–O": 13, "Mg–O": 12, "Si–O": 3}}, "neighbours_Å": "O 2.03, O 2.08, O 2.09, O 2.17, O 2.18, O 2.19", "guest's_Bader_charge_e": 1.36, "cell's_moment_μB": 0, "highest_filled_level": {"over_the_film's_valence_edge_eV": -0.33, "share_on_the_guest": 0.6}, "lowest_empty_level": {"over_the_film's_valence_edge_eV": 1.67, "share_on_the_guest": 0.62}, "atoms_within_3.6_Å_of_the_guest_xyz": "O 1.78 -0.86 -0.46; O -0.69 -1.53 1.23; O 0.68 1.51 -1.27; O -1.94 0.54 0.81; O -1.36 -0.65 -1.58; O 1.40 1.27 1.09; Si -2.25 -1.00 1.28; Si 1.82 2.10 -0.26; Mg -0.99 2.59 -1.19; O -0.69 3.12 0.65; Si 2.38 -1.14 -1.95; Mg -1.67 2.00 2.03; Si -2.33 -2.08 -1.37; Si -1.97 0.30 -2.90; O 1.56 -0.38 -3.14; O -3.07 -1.76 0.06; O -0.21 1.51 3.24"}}}}, "run_times": ["the guest's starting places, by geometry alone, 2 runs: 8 s each on 4 vCPUs (AMD EPYC).", "relaxations with a learned potential, and not DFT, 20 runs (111 atoms): 6 to 34 s each on one shared H100.", "relaxations at each charge, in r²SCAN at the searches' cutoff, in our DFT code, 2 runs (111 atoms): 244 to 255 s each on one H100.", "relaxations at each charge, in r²SCAN at the searches' cutoff, in our DFT code, 12 runs (111 atoms): 476 to 4,098 s each on 4 vCPUs (AMD EPYC 9755).", "relaxations of the film with the guest taken out, in r²SCAN at the searches' cutoff, in our DFT code, 9 runs (110 atoms): 149 to 790 s each on 4 vCPUs (AMD EPYC 9755).", "single points in r²SCAN, with the search for lower states, in our DFT code, 9 runs (110 atoms): 56 to 367 s each on 8 vCPUs (AMD EPYC 9755).", "single points in r²SCAN, then r²SCAN+rVV10, then PBEsol, with the search for lower states, in our DFT code, 12 runs (110 to 111 atoms): 50 to 403 s each on 8 vCPUs (AMD EPYC, AMD EPYC 9755, Intel Xeon).", "single points in HSE06, then DD-PBE0, with the search for lower states, in our DFT code, 2 runs (110 atoms): 20 to 23 s each on one H200.", "single points in HSE06, then DD-PBE0, with the search for lower states, in our DFT code, 10 runs (111 atoms): 28 to 63 s each on one H100.", "the free atom in r²SCAN, in our DFT code (1 atoms): 34 s on 8 vCPUs (AMD EPYC).", "the free atom in r²SCAN+rVV10, in our DFT code (1 atoms): 91 s on 8 vCPUs (Intel Xeon).", "the free atom in PBEsol, in our DFT code (1 atoms): 21 s on 8 vCPUs (AMD EPYC).", "the free atom in HSE06, in our DFT code (1 atoms): 59 s on 8 vCPUs (Intel Xeon).", "the free atom in DD-PBE0, in our DFT code (1 atoms): 47 s on 8 vCPUs (AMD EPYC).", "the guest's own crystal, relaxed in r²SCAN, in our DFT code (1 atoms): 12 s on 8 vCPUs (AMD EPYC).", "the guest's own crystal, relaxed in r²SCAN+rVV10, in our DFT code (1 atoms): 25 s on 8 vCPUs (Intel Xeon).", "the guest's own crystal, relaxed in PBEsol, in our DFT code (1 atoms): 13 s on 8 vCPUs (AMD EPYC)."]}